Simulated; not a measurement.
{"material": "amorphous Al₃₆Si₂₈Ti₂₂Y₁₄ oxide", "family": "silicate glasses and oxynitrides", "design": {"base": "Al", "second": "Si", "second_percent": 28, "third": "Y", "third_percent": 14, "fourth": "Ti", "fourth_percent": 22, "nitrogen": 0}, "nominal_atomic_percent": {"Al": 13.09, "O": 63.64, "Si": 10.18, "Ti": 8.0, "Y": 5.09}, "method": "One cell of this glass, which learned potentials quenched from the melt and DFT then relaxed. One cell's values scatter about the glass's. Springs kept the hot anions from pairing. So fast a quench leaves more disorder than a real glass has, and the composition may really crystallise or unmix. VASP then calculated the cells in r²SCAN+rVV10 at one k-point, without spin. A cell counts as relaxed if no force is over 0.15 eV/Å. A learned potential proposes how the ions follow a strain or a field, and directions in which it slides are pinned. That can leave one cell's modulus a fifth too high. The moduli are Voigt's averages, an upper bound. Neighbours are counted within 1.32 times the cation's usual distance to its three nearest anions, and their means are over the cations. The mean bond length averages each kind of bond's median. The formation energy is from the elements' crystals and molecules, whose runs had their own cutoff and k-meshes, with no correction. The electrons' responses are plain r²SCAN's. The spectrum is of independent electrons on a finer mesh, with the empty bands raised by HSE06's shift. Tauc's line is fitted where α is 30,000 to 200,000 per cm, and no gap is given where it ends well below the cells' lowest transitions. The index is at 633 nm, from ε∞ in a finite field, with that spectrum's dispersion.", "check_against_measurements": {"summary": "Against measurements on dense films and bulk glasses of oxides and oxynitrides, this method's mean error, and its root-mean-square error in a change, were: density 1% low and 5% (45 cases); Young's modulus 18% low and 21% (29 cases); index 1% high and 3% (34 cases); dielectric constant κ 3% low and 37% (76 cases); Tauc gap 13% low and 23% (31 cases, and 1 with no value). Over amorphous materials of all sorts, they were 1% high and 2% for 50 bond lengths, and 1% high and 13% for 53 coordination numbers. No formation energy or thermal conductivity was compared.", "properties": {"density": {"bar": "met", "least_change_taken_as_resolved": "12%"}, "Young's modulus": {"bar": "missed, with an error in a change of 21% (23% among films), against a bar of 11% and 64% for predicting no change", "least_change_taken_as_resolved": "26%"}, "refractive index": {"bar": "missed, with an error in a change of 4.1% among films, against a bar of 3.5% and 19% for predicting no change", "least_change_taken_as_resolved": "7%"}, "dielectric constant κ": {"bar": "missed, with an error in a change of 37% (45% among films), against a bar of 15% and 90% for predicting no change", "least_change_taken_as_resolved": "45%"}, "Tauc gap": {"bar": "missed, with an error in a change of 23%, against a bar of 9% and 39% for predicting no change", "least_change_taken_as_resolved": "26%"}, "mean bond length": {"bar": "missed, with an error in a change of 2.7% among films, against a bar of 2% and 22% for predicting no change", "least_change_taken_as_resolved": "4%"}, "mean coordination number": {"bar": "missed, with an error in a change of 13% (15% among films), against a bar of 10% and 69% for predicting no change", "least_change_taken_as_resolved": "17%"}}}, "atoms_in_the_cell": {"Al": 13, "O": 63, "Si": 10, "Ti": 8, "Y": 5}, "density_g_per_cm3": 3.423, "youngs_modulus_gpa": 105.783, "mean_coordination": 4.722, "mean_bond_length_angstrom": 1.877, "formation_energy_ev_per_atom": -3.242, "static_dielectric_constant": 10.27, "refractive_index": 1.82, "tauc_gap_ev": 4.263, "bulk_modulus_gpa": 95.13, "shear_modulus_gpa": 40.232, "electronic_dielectric_constant": 3.222, "hse06_gap_between_levels_at_gamma_ev": 4.411, "failures": [], "structure_from_the_learned_potential": {"cubic_cell_side_angstrom": 10.613, "positions_angstrom": {"Al": [[2.354, 0.842, 2.178], [3.648, 4.023, 9.452], [5.238, 2.434, 6.067], [0.149, 7.513, 3.81], [5.115, 1.343, 8.741], [0.804, 10.499, 4.784], [4.13, 6.294, 2.709], [10.331, 0.081, 7.776], [2.774, 6.923, 5.619], [9.697, 3.164, 7.708], [3.676, 9.471, 4.026], [4.136, 9.407, 7.101], [7.268, 0.162, 6.789]], "O": [[3.795, 0.263, 7.929], [9.423, 1.52, 0.365], [6.951, 4.64, 0.37], [9.545, 3.649, 3.954], [10.186, 1.073, 4.201], [3.726, 3.257, 0.37], [3.424, 10.356, 1.281], [7.591, 0.07, 5.041], [8.035, 8.042, 6.033], [7.638, 4.964, 2.903], [1.488, 4.712, 3.125], [8.026, 8.67, 2.987], [0.222, 1.977, 8.36], [9.467, 7.289, 9.149], [3.399, 8.713, 5.623], [6.839, 4.771, 8.328], [3.617, 2.104, 5.627], [4.391, 5.58, 9.411], [9.52, 6.352, 4.202], [4.585, 4.484, 2.606], [5.929, 9.447, 6.697], [5.706, 6.883, 6.54], [5.424, 0.1, 10.093], [7.928, 5.081, 5.602], [0.82, 7.175, 2.254], [6.294, 2.453, 4.655], [8.887, 3.619, 9.254], [3.796, 8.013, 8.069], [4.115, 2.74, 8.386], [3.684, 6.111, 4.386], [0.462, 10.145, 9.376], [8.586, 0.145, 7.861], [2.875, 6.241, 1.413], [0.526, 5.014, 0.664], [10.332, 9.194, 4.202], [10.515, 4.722, 7.289], [1.688, 7.969, 10.328], [2.23, 10.535, 3.762], [5.994, 9.453, 1.66], [6.123, 1.424, 7.224], [6.587, 7.815, 9.492], [5.975, 6.794, 2.115], [1.084, 7.231, 5.255], [9.143, 2.475, 6.232], [3.631, 8.186, 2.802], [1.235, 1.439, 0.947], [5.117, 4.188, 6.128], [6.546, 2.404, 9.666], [8.771, 9.605, 0.24], [1.935, 4.138, 8.845], [1.189, 6.727, 8.022], [3.225, 2.285, 2.729], [1.069, 2.883, 5.439], [0.959, 0.263, 6.46], [8.261, 6.796, 1.031], [4.204, 8.294, 0.168], [5.902, 8.19, 4.289], [5.678, 2.058, 1.856], [7.899, 0.754, 2.608], [4.97, 0.026, 3.959], [0.907, 9.645, 1.64], [2.519, 5.287, 6.492], [10.489, 8.849, 7.37]], "Si": [[6.476, 8.133, 5.843], [1.434, 5.175, 7.686], [1.389, 5.631, 1.845], [7.214, 5.704, 1.557], [4.74, 9.751, 0.602], [7.291, 3.844, 9.57], [4.348, 3.077, 1.83], [8.671, 4.98, 4.141], [6.481, 8.311, 2.767], [10.171, 2.554, 4.977]], "Ti": [[2.251, 8.322, 1.333], [8.731, 10.231, 3.778], [6.403, 5.21, 6.634], [8.214, 7.967, 10.247], [6.226, 1.188, 3.497], [0.486, 8.153, 8.943], [4.792, 7.28, 9.312], [10.56, 0.047, 0.431]], "Y": [[0.298, 3.096, 10.468], [2.935, 3.93, 4.498], [7.395, 0.855, 0.465], [9.797, 6.925, 6.53], [2.287, 1.849, 7.252]]}}, "structure_relaxed_by_dft": {"cubic_cell_side_angstrom": 10.617, "positions_angstrom": {"Al": [[2.36, 0.852, 2.181], [3.652, 4.021, 9.452], [5.25, 2.436, 6.073], [0.162, 7.507, 3.831], [5.129, 1.346, 8.746], [0.809, 10.505, 4.788], [4.137, 6.299, 2.712], [10.35, 0.09, 7.799], [2.788, 6.934, 5.635], [9.693, 3.164, 7.72], [3.685, 9.49, 4.027], [4.127, 9.426, 7.102], [7.274, 0.152, 6.785]], "O": [[3.799, 0.271, 7.945], [9.423, 1.501, 0.366], [6.933, 4.628, 0.379], [9.511, 3.646, 3.972], [10.192, 1.07, 4.202], [3.761, 3.264, 0.37], [3.407, 10.354, 1.274], [7.595, 0.07, 5.034], [8.036, 8.059, 6.051], [7.645, 5.015, 2.9], [1.494, 4.701, 3.104], [8.032, 8.655, 2.989], [0.21, 1.964, 8.368], [9.452, 7.293, 9.098], [3.411, 8.728, 5.615], [6.818, 4.762, 8.338], [3.627, 2.1, 5.628], [4.37, 5.591, 9.392], [9.538, 6.351, 4.224], [4.602, 4.495, 2.603], [5.92, 9.459, 6.692], [5.691, 6.893, 6.561], [5.417, 0.103, 10.097], [7.908, 5.104, 5.614], [0.834, 7.173, 2.269], [6.32, 2.461, 4.669], [8.879, 3.615, 9.265], [3.754, 8.025, 8.059], [4.144, 2.754, 8.379], [3.683, 6.122, 4.388], [0.464, 10.159, 9.398], [8.597, 0.1, 7.858], [2.884, 6.265, 1.408], [0.55, 5.031, 0.626], [10.348, 9.191, 4.221], [10.511, 4.717, 7.298], [1.72, 8.04, 10.327], [2.234, 10.542, 3.76], [5.992, 9.463, 1.659], [6.136, 1.42, 7.222], [6.563, 7.847, 9.422], [5.959, 6.809, 2.107], [1.099, 7.237, 5.277], [9.138, 2.462, 6.247], [3.646, 8.204, 2.804], [1.221, 1.432, 0.967], [5.104, 4.195, 6.112], [6.547, 2.391, 9.671], [8.76, 9.584, 0.228], [1.945, 4.102, 8.834], [1.19, 6.7, 8.079], [3.241, 2.287, 2.73], [1.061, 2.894, 5.442], [0.959, 0.274, 6.464], [8.228, 6.811, 0.97], [4.219, 8.289, 0.163], [5.915, 8.183, 4.295], [5.703, 2.054, 1.874], [7.921, 0.72, 2.601], [4.983, 0.031, 3.949], [0.891, 9.637, 1.666], [2.524, 5.296, 6.501], [10.556, 8.858, 7.389]], "Si": [[6.472, 8.135, 5.852], [1.434, 5.159, 7.691], [1.399, 5.632, 1.83], [7.195, 5.724, 1.544], [4.734, 9.756, 0.599], [7.282, 3.837, 9.578], [4.375, 3.076, 1.838], [8.661, 4.997, 4.156], [6.478, 8.318, 2.766], [10.164, 2.552, 4.985]], "Ti": [[2.259, 8.331, 1.351], [8.747, 10.21, 3.78], [6.381, 5.214, 6.644], [8.192, 7.976, 10.188], [6.263, 1.183, 3.519], [0.5, 8.146, 8.957], [4.775, 7.293, 9.288], [10.551, 0.019, 0.45]], "Y": [[0.3, 3.078, 10.477], [2.935, 3.935, 4.506], [7.397, 0.844, 0.47], [9.793, 6.94, 6.567], [2.298, 1.856, 7.262]]}}, "run_times": ["melt and quench on the learned potential PET-MAD-S 1.6 (with VASP's single points, to correct its pressure), 6 runs (99 atoms): 7,253 to 11,744 s each on 4 vCPUs (AMD EPYC).", "r²SCAN+rVV10 relaxation in VASP, 6 runs (99 atoms): 243 to 1,991 s each on 16 vCPUs (AMD EPYC, Intel Xeon).", "r²SCAN response to a field in VASP, 4 runs (99 atoms): 758 to 2,874 s each on 16 vCPUs (AMD EPYC, Intel Xeon).", "r²SCAN+rVV10 force constants in VASP, 4 runs (99 atoms): 534 to 2,534 s each on 16 vCPUs (AMD EPYC).", "r²SCAN+rVV10 elastic constants in VASP, 6 runs (99 atoms): 659 to 1,482 s each on 16 vCPUs (AMD EPYC, Intel Xeon).", "HSE06 levels in VASP, 4 runs (99 atoms): 120 to 239 s each on 16 vCPUs (AMD EPYC, Intel Xeon).", "r²SCAN optical spectrum in VASP, 4 runs (99 atoms): 450 to 830 s each on 16 vCPUs (AMD EPYC, Intel Xeon)."]}